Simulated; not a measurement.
{"series": "Core levels after adsorption of the compounds SiX4 on amorphous InGaZnO₄ with 6.9 OH per nm²", "what_changes": "the ligands", "about": "These values are gathered from the members' own records, and the series may have further members that aren't given here. A pair of members is compared in the methods that have both. The methods disagree on it if two put it in opposite orders, each by more than any stated margin, and it's otherwise too close to tell if one is within that margin. Signs are counted likewise. A percentage is null where the mean size is within the margin. Agreement between methods doesn't show that they're right.", "quantities": [{"quantity": "Si 2p3/2 binding energy from the clean face's vacuum level, in eV", "methods_and_checks": ["Plane-wave PAW DFT in VASP 6.6.1, as the difference of total energies with and without a core hole, corrected on a surface for the hole's periodic images. Each functional takes the same structure, which r²SCAN+rVV10 in our DFT code relaxed, mostly from a learned potential's proposal. Each element's binding energies are tied to one measured line, so the functionals' agreement on their size shows little, and it's their changes between members that test them. The runs have a frozen core, and on our test molecules r²SCAN's 2p shifts of Al, Si, P and S were on average 6 to 7% larger than all-electron PySCF's, by up to 0.6 eV, and some metals' were off by as large a share or more. A small shift whose initial- and final-state parts nearly cancel can be off by a larger one. A member with unlike atoms of an element gives the sort that its note names. Unless the quantity names an element, that atom can be of another element from one member to the next, as the one that binds comes first. Outside metals each face has its own zero, its vacuum level, so a change of binding energy between faces includes that of their potentials, and spectra wouldn't show it as it stands. Members can differ in their site and coverage, and their own records have the known errors."], "members": [{"member": "SiF4", "note": "2p3/2 of Si in SiF4, bonded to 4 F, and to O of the surface; its sort is unchecked against measurements", "r²SCAN": 108.62, "HSE06": 108.73, "PBEsol": 108.26}, {"member": "SiCl4", "note": "2p3/2 of Si in SiCl4, bonded to 4 Cl, and to 2 O of the surface; its sort is unchecked against measurements", "r²SCAN": 108.29, "HSE06": 108.44, "PBEsol": 107.97}, {"member": "Si(OEt)4", "note": "2p3/2 of Si in Si(OEt)4, bonded to 4 O, and to O of the surface; its own record has a doubt; its sort is unchecked against measurements", "r²SCAN": 106.86, "HSE06": 106.92, "PBEsol": 106.63}], "agreement": {"margin": 0.1, "all methods": {"on_each_member's_sign": {"agree": 3, "disagree": 0}, "on_each_pair's_order": {"agree": 3, "disagree": 0}}, "HSE06 against r²SCAN": {"on_each_member's_sign": {"agree": 3, "disagree": 0}, "on_each_pair's_order": {"agree": 3, "disagree": 0}, "mean_difference": 0.107, "mean_absolute_difference_as_percent_of_the_mean_size": 0.1, "mean_absolute_difference_in_changes_between_members_as_percent_of_their_mean_size": 5.1}, "PBEsol against r²SCAN": {"on_each_member's_sign": {"agree": 3, "disagree": 0}, "on_each_pair's_order": {"agree": 3, "disagree": 0}, "mean_difference": -0.303, "mean_absolute_difference_as_percent_of_the_mean_size": 0.3, "mean_absolute_difference_in_changes_between_members_as_percent_of_their_mean_size": 7.4}}}, {"quantity": "shift of the named atom's line from the free molecule's, in eV", "methods_and_checks": ["Plane-wave PAW DFT in VASP 6.6.1, as the difference of total energies with and without a core hole, corrected on a surface for the hole's periodic images. Each functional takes the same structure, which r²SCAN+rVV10 in our DFT code relaxed, mostly from a learned potential's proposal. Each element's binding energies are tied to one measured line, so the functionals' agreement on their size shows little, and it's their changes between members that test them. The runs have a frozen core, and on our test molecules r²SCAN's 2p shifts of Al, Si, P and S were on average 6 to 7% larger than all-electron PySCF's, by up to 0.6 eV, and some metals' were off by as large a share or more. A small shift whose initial- and final-state parts nearly cancel can be off by a larger one. A member with unlike atoms of an element gives the sort that its note names. Unless the quantity names an element, that atom can be of another element from one member to the next, as the one that binds comes first. Outside metals each face has its own zero, its vacuum level, so a change of binding energy between faces includes that of their potentials, and spectra wouldn't show it as it stands. Members can differ in their site and coverage, and their own records have the known errors."], "members": [{"member": "SiF4", "note": "2p3/2 of Si in SiF4, bonded to 4 F, and to O of the surface; counted from free SiF4's Si bonded to 4 F; its sort is unchecked against measurements", "r²SCAN": -3.25, "HSE06": -3.25, "PBEsol": -3.34}, {"member": "SiCl4", "note": "2p3/2 of Si in SiCl4, bonded to 4 Cl, and to 2 O of the surface; counted from free SiCl4's Si bonded to 4 Cl; its sort is unchecked against measurements", "r²SCAN": -1.91, "HSE06": -1.83, "PBEsol": -2.02}, {"member": "Si(OEt)4", "note": "2p3/2 of Si in Si(OEt)4, bonded to 4 O, and to O of the surface; counted from free Si(OEt)4's Si bonded to 4 O; its own record has a doubt; its sort is unchecked against measurements", "r²SCAN": -0.64, "HSE06": -0.62, "PBEsol": -0.73}], "agreement": {"margin": 0.1, "all methods": {"on_each_member's_sign": {"agree": 3, "disagree": 0}, "on_each_pair's_order": {"agree": 3, "disagree": 0}}, "HSE06 against r²SCAN": {"on_each_member's_sign": {"agree": 3, "disagree": 0}, "on_each_pair's_order": {"agree": 3, "disagree": 0}, "mean_difference": 0.0333, "mean_absolute_difference_as_percent_of_the_mean_size": 1.7, "mean_absolute_difference_in_changes_between_members_as_percent_of_their_mean_size": 3.1}, "PBEsol against r²SCAN": {"on_each_member's_sign": {"agree": 3, "disagree": 0}, "on_each_pair's_order": {"agree": 3, "disagree": 0}, "mean_difference": -0.0967, "mean_absolute_difference_as_percent_of_the_mean_size": 5.0, "mean_absolute_difference_in_changes_between_members_as_percent_of_their_mean_size": 0.8}}}, {"quantity": "shift from the substrate's own line, of a surface atom that the species has changed, in eV", "methods_and_checks": ["Plane-wave PAW DFT in VASP 6.6.1, as the difference of total energies with and without a core hole, corrected on a surface for the hole's periodic images. Each functional takes the same structure, which r²SCAN+rVV10 in our DFT code relaxed, mostly from a learned potential's proposal. Each element's binding energies are tied to one measured line, so the functionals' agreement on their size shows little, and it's their changes between members that test them. The runs have a frozen core, and on our test molecules r²SCAN's 2p shifts of Al, Si, P and S were on average 6 to 7% larger than all-electron PySCF's, by up to 0.6 eV, and some metals' were off by as large a share or more. A small shift whose initial- and final-state parts nearly cancel can be off by a larger one. A member with unlike atoms of an element gives the sort that its note names. Unless the quantity names an element, that atom can be of another element from one member to the next, as the one that binds comes first. Outside metals each face has its own zero, its vacuum level, so a change of binding energy between faces includes that of their potentials, and spectra wouldn't show it as it stands. Members can differ in their site and coverage, and their own records have the known errors."], "members": [{"member": "SiF4", "note": "3d5/2 of surface In bonded to 4 O, and to F of the species; its sort is unchecked against measurements", "r²SCAN": 1.12, "HSE06": 1.17, "PBEsol": 1.05}, {"member": "SiCl4", "note": "2p3/2 of surface Zn bonded to 4 O, and to Cl of the species; its sort is unchecked against measurements", "r²SCAN": 0.25, "HSE06": 0.25, "PBEsol": 0.21}, {"member": "Si(OEt)4", "note": "1s of surface O bonded to Zn and Ga, and to Si of the species; its own record has a doubt; its sort is unchecked against measurements", "r²SCAN": 1.13, "HSE06": 1.12, "PBEsol": 1.11}], "agreement": {"margin": 0.1, "all methods": {"on_each_member's_sign": {"agree": 3, "disagree": 0}, "on_each_pair's_order": {"agree": 2, "disagree": 0, "too_close_to_tell": 1}}, "HSE06 against r²SCAN": {"on_each_member's_sign": {"agree": 3, "disagree": 0}, "on_each_pair's_order": {"agree": 2, "disagree": 0, "too_close_to_tell": 1}, "mean_difference": 0.0133, "mean_absolute_difference_as_percent_of_the_mean_size": 2.4, "mean_absolute_difference_in_changes_between_members_as_percent_of_their_mean_size": 6.8}, "PBEsol against r²SCAN": {"on_each_member's_sign": {"agree": 3, "disagree": 0}, "on_each_pair's_order": {"agree": 2, "disagree": 0, "too_close_to_tell": 1}, "mean_difference": -0.0433, "mean_absolute_difference_as_percent_of_the_mean_size": 5.2, "mean_absolute_difference_in_changes_between_members_as_percent_of_their_mean_size": 5.7}}}]}